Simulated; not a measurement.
{"formula": "CuMn2O4", "space_group": "I4_1/amd", "property": "surface energy and work function", "of": {"face": "(0 0 1)", "terminations": ["Cu, with 2 O at 0.90 Å beneath it as cut", "2 O, with 2 Mn at 0.10 Å beneath it as cut"]}, "method": {"name": "r²SCAN on a slab", "program": "dft", "known_error": "In our r²SCAN tests on four faces of Fe and Ni, work functions were 0.25 to 1.0 eV too low, and Fe's mean surface energy matched measurement; other magnets' are untested."}, "notes": ["The slab was started in the crystal's magnetic order, and no other was tried at the face.", "The surface stress is rough: in our test on one face of a metal, it went from 0.8 to 1.9 N/m with the mesh and the thickness.", "The moments are sizes, for each element's outermost atoms, however deep those lie. Each is within a sphere whose radius is about 0.4 of its atom's shortest bond, so a change in that bond at the face changes the value by that alone.", "The cut breaks 11.2 Mn–O (1.91 Å) and 5.6 Cu–O (1.99 Å) bonds per nm², for the two new faces together.", "The slab's two sides differ, so its energy and stress are their means, and any pair of numbers is in the order of the terminations.", "The slab's atoms weren't shaken in DFT, so any distortion that orders the orbitals at the face may have been missed. In our tests with a U on six faces whose ions have a choice of orbitals, shaking lowered two surface energies, by 12 and 23%.", "The slab is bare and stoichiometric. A learned potential (PET-OMat) chose its cut and starting positions, from which r²SCAN relaxed it, with its middle held. A reconstruction may have been missed, and no other thickness was tried.", "The remaining notes are on the crystal's structure and ground state.", "r²SCAN binds monovalent Cu in oxides too weakly against divalent Cu and the metal, by about 0.1 eV for each Cu atom in our test against measurement. So it makes Cu₂O unstable against CuO and Cu, though the real one is stable.", "Without a U, r²SCAN can turn an insulating oxide or halide with moments into a metal.", "r²SCAN can give a metal moments that are too large, or that the real one lacks, and can choose the wrong order."], "caution": "Some of these results are doubtful; see the notes after them.", "values": {"mean_surface_energy_J_per_m2": 0.76, "work_function_eV": [4.12, 4.94], "mean_tensile_surface_stress_averaged_over_directions_N_per_m": 3.0, "outer_atoms_move_out_from_slab_middle_A": [{"Cu": -0.66}, {"O": -0.04}], "moment_within_spheres_of_topmost_atoms_μB": [{"Mn": 3.23}, {"Mn": 3.22}], "their_moment_within_spheres_in_the_crystal_μB": [{"Mn": 2.98}, {"Mn": 2.98}]}, "structure": {"origin_choice": 2, "cell": {"a": 5.987, "c": 7.997}, "sites": [["Cu", "4a", 0, 0.75, 0.125], ["Mn", "8d", 0, 0, 0.5], ["O", "16h", 0, 0.0272, 0.262]], "relaxed_in": "r²SCAN", "starting_structure": "a calculated one from the Materials Project", "slab": {"atoms": 42, "thickness_A": 12.0, "surface_cell": {"a": 5.99, "b": 5.99, "gamma": 90.0}}}, "ground_state": {"method": "r²SCAN", "program": "dft", "energy_above_hull_meV_per_atom": 28, "magnetic_order": "antiferromagnetic"}, "notes_on_the_results": {"notes": ["In r²SCAN+U (U = 1.7 eV on Mn) the crystal is a metal. Here it's relaxed and cut without the U, which our slabs keep only for closed shells, or for magnets with a clear gap. The slab's d or f electrons may still have settled in other orbitals than the crystal's, which isn't checked directly.", "Another cut of this face gives 0.74 J/m², as the mean of its two sides.", "Another cut of this face gives 0.75 J/m².", "The remaining notes are on the crystal's structure and ground state.", "The crystal's relaxation began in space group Fd-3m with 14 atoms in the primitive cell, and didn't keep that symmetry.", "Another structure of this formula, one from the Materials Project in space group Imma, lies 15 meV per atom below the crystal.", "Against the structure on which the magnetic orders were first compared, the lowest one's relaxation strains the crystal by up to 4.2%."]}, "run_times": {"this_property": ["The learned potential PET-OMat, first guess at the structure, which DFT may not use (14 atoms): 11 s on 4 vCPUs (AMD EPYC).", "The learned potential PET-OMat, screening and relaxations of candidate slabs, 4 runs: from 92 s (at most 134 atoms, 1 face) to 6.1 min (at most 96 atoms, 12 faces) on 16 vCPUs (AMD EPYC), summing to 15 min.", "r²SCAN relaxation in a fixed cell, 7 runs (spin-polarised, cell with vacuum): from 1.8 min (42 atoms, 49 k-points, 6 steps) to 10 min (84 atoms, 28 k-points, 12 steps) on 16 vCPUs (AMD EPYC), summing to 48 min.", "r²SCAN single point, 14 runs (spin-polarised): from 46 s (14 atoms, 1,400 k-points) to 9.3 min (84 atoms, 50 k-points, cell with vacuum) on 16 vCPUs (AMD EPYC), summing to 61 min.", "r²SCAN single point with band energies, 2 runs (84 atoms, spin-polarised, cell with vacuum): 7.9 min (49 k-points, bands at 16 k-points) and 8.1 min (60 k-points, bands at 22 k-points) on 16 vCPUs (AMD EPYC).", "Together these used 37 vCPU-hours.", "These runs were for 7 cuts of its faces together."]}}